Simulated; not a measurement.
{"material": "amorphous Sc₀.₉B₀.₁O₁.₅ on 4H-SiC", "family": "amorphous insulators on GaN and silicon carbide", "design": {"channel": "4H-SiC", "host": "Sc", "guest": "B", "share": 0.1, "nitrogen": 0}, "what": "one cell of amorphous Sc₀.₉B₀.₁O₁.₅", "formula": "Sc38B4O63", "method": "Quenched from the melt with the learned potential PET-MAD, which also gave the vibrations, and relaxed with its cell in r²SCAN (our DFT code). The gap with vibrations is from one snapshot, so its difference from the gap at rest is noisy. A gap is at Γ. It passes over one filled level for every 20 anions, and up to as many empty ones that are spread over fewer than ten atoms. Our DFT code is version 0.2.0, and VASP is version 6.6.1, in our patched build r10. PET-MAD gives forces in two ways, as the gradient of its energy and by a quicker direct prediction, which needn't agree with it. This cell was quenched with the gradient, and the glasses in the method's own check against measurements with the direct forces. The optical permittivity is from r²SCAN in VASP.", "check_against_measurements": {"summary": "Barriers for holes were compared with 18 photoemission values from three groups, mostly of simple oxides on GaN. A change of insulator within one group's values was 0.63 eV off, against 1.03 eV for predicting no change, but among the metal oxides alone it was hardly better than predicting no change. Barriers for electrons failed the same check (1.6 eV off, no better than no change), and oxynitrides, the interface's own dipole and the other properties are unchecked.", "properties": {"barrier for holes": {"bar": "missed, with an error in a change of 0.63 eV, where 0.5 was allowed and predicting no change gives 1.03", "least_change_taken_as_resolved": "0.65 eV"}}, "failed": {"barrier for electrons": "an error in a change of 1.63 eV, against a bar of 0.50 and 1.60 for predicting no change"}}, "known_limit": "Against 12 measured cases on GaN and SiC, ten of this method's conduction edges were within about 0.8 eV, as often high as low. MgO's was about 3 eV too low, and that of an oxide of Al and Ti 1.5 eV too high. So a change in the barrier for electrons between insulators was no better than predicting none.", "caveats": ["By our own rule, a cell is partly crystallised if its cations' strongest Bragg peak is over half a perfect crystal's. Glassy ones have 0.15 to 0.4 of it, and some lie between.", "The hybrid's gaps of these glasses can miss those of real films by about 2 eV either way. Silica's is 9.9 eV against a measured 8.9 (Afanas'ev and Stesmans, 2000), and MgO's barriers on GaN are 2.3 eV for holes and 0.1 for electrons, against a measured 1.2 and 2.8 (Supardan and colleagues, 2019)."], "quench_ps": 14.7, "partly_crystallised": false, "density_g_cm3": 3.643, "optical_permittivity_zz": 4.102, "gap_ev": {"r2scan": 4.432, "hse06": 5.655, "dielectric_dependent_pbe0": 6.355, "dielectric_dependent_pbe0_with_vibrations": 6.011}, "cations": {"B": {"anions_around": 3.5, "median_bond_angstrom": 1.435}, "Sc": {"anions_around": 6.053, "median_bond_angstrom": 2.12}}, "largest_force_left_ev_angstrom": 0.025, "structure_from_learned_potential": {"lattice_angstrom": [[10.812, 0.0, 0.0], [0.0, 10.812, 0.0], [0.0, 0.0, 10.812]], "sites_fractional": [["O", 0.2142, 0.1161, 0.9174], ["Sc", 0.3601, 0.4832, 0.6744], ["Sc", 0.3111, 0.9678, 0.0025], ["Sc", 0.7856, 0.7866, 0.9106], ["Sc", 0.0408, 0.084, 0.5782], ["O", 0.5428, 0.1276, 0.8337], ["O", 0.3758, 0.9456, 0.8263], ["Sc", 0.8003, 0.0103, 0.3602], ["O", 0.0994, 0.6852, 0.2042], ["O", 0.7139, 0.1321, 0.6979], ["Sc", 0.9059, 0.481, 0.0393], ["O", 0.5468, 0.4998, 0.729], ["O", 0.7604, 0.3716, 0.7286], ["Sc", 0.5133, 0.9582, 0.7001], ["O", 0.977, 0.1549, 0.9728], ["O", 0.4023, 0.1204, 0.3437], ["O", 0.7598, 0.3831, 0.0988], ["O", 0.892, 0.6194, 0.2496], ["O", 0.9003, 0.9233, 0.2258], ["Sc", 0.0603, 0.7753, 0.0249], ["O", 0.9002, 0.1717, 0.2339], ["O", 0.7681, 0.3958, 0.3961], ["Sc", 0.2255, 0.5091, 0.1256], ["O", 0.874, 0.79, 0.7192], ["O", 0.6596, 0.8942, 0.3293], ["O", 0.2352, 0.3889, 0.2736], ["O", 0.292, 0.3581, 0.0441], ["Sc", 0.0441, 0.5605, 0.7881], ["O", 0.1541, 0.9288, 0.6178], ["O", 0.6754, 0.0877, 0.1594], ["O", 0.3921, 0.3189, 0.757], ["Sc", 0.8833, 0.2414, 0.8034], ["Sc", 0.1107, 0.3487, 0.5891], ["Sc", 0.5347, 0.5547, 0.902], ["O", 0.3795, 0.612, 0.014], ["O", 0.0884, 0.1523, 0.4093], ["O", 0.7458, 0.142, 0.9208], ["O", 0.1733, 0.6111, 0.9511], ["Sc", 0.5056, 0.6787, 0.1561], ["O", 0.1701, 0.1854, 0.6672], ["Sc", 0.3586, 0.2593, 0.197], ["Sc", 0.5073, 0.9891, 0.2414], ["O", 0.4658, 0.3822, 0.3489], ["O", 0.7166, 0.6089, 0.5255], ["O", 0.6377, 0.8824, 0.5827], ["O", 0.9394, 0.2533, 0.6108], ["Sc", 0.014, 0.7877, 0.5848], ["B", 0.6751, 0.0846, 0.8219], ["O", 0.4445, 0.5884, 0.5092], ["Sc", 0.5421, 0.7687, 0.4714], ["Sc", 0.3297, 0.4977, 0.3892], ["Sc", 0.053, 0.0125, 0.8767], ["O", 0.1644, 0.8585, 0.8956], ["O", 0.1272, 0.6963, 0.6871], ["Sc", 0.0812, 0.0265, 0.2607], ["Sc", 0.5802, 0.3131, 0.7554], ["O", 0.6807, 0.6508, 0.8509], ["Sc", 0.8493, 0.0589, 0.0776], ["O", 0.4251, 0.0991, 0.0922], ["O", 0.1748, 0.455, 0.722], ["Sc", 0.3203, 0.153, 0.7641], ["Sc", 0.0648, 0.2996, 0.2909], ["O", 0.3978, 0.8396, 0.6017], ["O", 0.9423, 0.0536, 0.7424], ["O", 0.1657, 0.1767, 0.1724], ["Sc", 0.7601, 0.2672, 0.5504], ["Sc", 0.3126, 0.9675, 0.4849], ["O", 0.9261, 0.9073, 0.9778], ["O", 0.4162, 0.865, 0.3641], ["B", 0.6262, 0.4041, 0.0725], ["O", 0.605, 0.6566, 0.3126], ["O", 0.9279, 0.5439, 0.639], ["Sc", 0.129, 0.2658, 0.0086], ["Sc", 0.7321, 0.2639, 0.255], ["Sc", 0.7433, 0.5609, 0.7001], ["B", 0.004, 0.6695, 0.2881], ["Sc", 0.6007, 0.4932, 0.4336], ["Sc", 0.7579, 0.7632, 0.2363], ["O", 0.5802, 0.3288, 0.5597], ["O", 0.2954, 0.373, 0.5278], ["O", 0.5904, 0.5297, 0.0861], ["Sc", 0.2614, 0.8148, 0.7329], ["Sc", 0.2656, 0.8045, 0.2495], ["O", 0.0377, 0.4227, 0.4281], ["O", 0.9284, 0.6512, 0.9552], ["Sc", 0.4339, 0.2455, 0.4844], ["O", 0.6807, 0.9485, 0.8242], ["O", 0.0505, 0.4117, 0.1255], ["O", 0.0104, 0.6924, 0.4141], ["O", 0.7059, 0.1575, 0.4113], ["B", 0.2962, 0.6245, 0.9198], ["O", 0.6819, 0.7752, 0.0786], ["O", 0.4129, 0.0913, 0.6022], ["O", 0.4146, 0.8532, 0.1279], ["O", 0.1675, 0.913, 0.1251], ["Sc", 0.5777, 0.1775, 0.0193], ["O", 0.5922, 0.367, 0.942], ["O", 0.3487, 0.6402, 0.8055], ["Sc", 0.7942, 0.9445, 0.6626], ["Sc", 0.8938, 0.534, 0.455], ["O", 0.5627, 0.3104, 0.1519], ["O", 0.3359, 0.6254, 0.2477], ["O", 0.1758, 0.9124, 0.3689], ["O", 0.9742, 0.3934, 0.8865], ["O", 0.9061, 0.9548, 0.5071]]}, "structure_after_r2scan": {"lattice_angstrom": [[10.707, -0.082, 0.129], [-0.082, 10.663, 0.314], [0.129, 0.314, 11.03]], "sites_fractional": [["O", 0.218, 0.1202, 0.9216], ["Sc", 0.3691, 0.4836, 0.6625], ["Sc", 0.3113, 0.9644, 0.0017], ["Sc", 0.7773, 0.7847, 0.9219], ["Sc", 0.0423, 0.0759, 0.5818], ["O", 0.5416, 0.1306, 0.8355], ["O", 0.372, 0.948, 0.8226], ["Sc", 0.7943, 0.0145, 0.3699], ["O", 0.1019, 0.6808, 0.2032], ["O", 0.7161, 0.1353, 0.7007], ["Sc", 0.9067, 0.4731, 0.0324], ["O", 0.5532, 0.5113, 0.7242], ["O", 0.7699, 0.382, 0.7245], ["Sc", 0.5126, 0.9583, 0.6961], ["O", 0.9766, 0.1558, 0.9771], ["O", 0.4068, 0.1156, 0.3402], ["O", 0.7512, 0.3876, 0.1003], ["O", 0.8918, 0.6281, 0.2673], ["O", 0.8971, 0.9298, 0.2359], ["Sc", 0.0558, 0.7707, 0.027], ["O", 0.8893, 0.1783, 0.2458], ["O", 0.7741, 0.3989, 0.398], ["Sc", 0.2264, 0.5104, 0.1269], ["O", 0.8555, 0.7772, 0.7238], ["O", 0.6579, 0.8932, 0.3363], ["O", 0.2433, 0.3807, 0.272], ["O", 0.2933, 0.3634, 0.0418], ["Sc", 0.0534, 0.546, 0.7779], ["O", 0.1594, 0.9271, 0.6073], ["O", 0.6724, 0.09, 0.1618], ["O", 0.3945, 0.3245, 0.7637], ["Sc", 0.884, 0.2417, 0.7963], ["Sc", 0.1274, 0.3348, 0.5726], ["Sc", 0.5205, 0.5532, 0.8974], ["O", 0.3689, 0.6307, 0.0081], ["O", 0.0928, 0.1509, 0.4136], ["O", 0.7451, 0.1359, 0.9188], ["O", 0.1635, 0.5999, 0.9463], ["Sc", 0.5077, 0.6791, 0.1506], ["O", 0.1655, 0.1765, 0.6782], ["Sc", 0.3538, 0.2499, 0.1896], ["Sc", 0.5063, 0.9859, 0.2396], ["O", 0.4926, 0.3852, 0.3473], ["O", 0.72, 0.6234, 0.5214], ["O", 0.6404, 0.8897, 0.5815], ["O", 0.9419, 0.2539, 0.6081], ["Sc", 0.0008, 0.77, 0.5883], ["B", 0.6709, 0.083, 0.824], ["O", 0.4446, 0.586, 0.5035], ["Sc", 0.5452, 0.7717, 0.4741], ["Sc", 0.3441, 0.4856, 0.3814], ["Sc", 0.0529, 0.0171, 0.8826], ["O", 0.1615, 0.8605, 0.8984], ["O", 0.1173, 0.7068, 0.7043], ["Sc", 0.08, 0.0205, 0.2622], ["Sc", 0.5861, 0.3222, 0.7563], ["O", 0.6713, 0.6534, 0.858], ["Sc", 0.8471, 0.0588, 0.0837], ["O", 0.421, 0.0962, 0.0901], ["O", 0.177, 0.4569, 0.6898], ["Sc", 0.3243, 0.1537, 0.7628], ["Sc", 0.0613, 0.298, 0.2915], ["O", 0.4011, 0.8375, 0.6037], ["O", 0.9413, 0.0459, 0.7473], ["O", 0.1617, 0.1759, 0.173], ["Sc", 0.7617, 0.2672, 0.5503], ["Sc", 0.3136, 0.967, 0.4796], ["O", 0.9222, 0.9063, 0.9874], ["O", 0.4152, 0.8588, 0.366], ["B", 0.6176, 0.4039, 0.0686], ["O", 0.6047, 0.6559, 0.3068], ["O", 0.9343, 0.5697, 0.6309], ["Sc", 0.1314, 0.2675, 0.0081], ["Sc", 0.7185, 0.2701, 0.2585], ["Sc", 0.7458, 0.5855, 0.7], ["B", 0.0098, 0.6725, 0.2931], ["Sc", 0.6107, 0.5007, 0.4362], ["Sc", 0.7565, 0.7662, 0.243], ["O", 0.5861, 0.3355, 0.5667], ["O", 0.3149, 0.3543, 0.5219], ["O", 0.5738, 0.5267, 0.0786], ["Sc", 0.2581, 0.8202, 0.7327], ["Sc", 0.2659, 0.8003, 0.2511], ["O", 0.0463, 0.423, 0.4232], ["O", 0.9165, 0.6521, 0.9709], ["Sc", 0.4628, 0.2356, 0.4736], ["O", 0.6729, 0.9455, 0.8258], ["O", 0.0504, 0.4101, 0.1253], ["O", 0.0255, 0.6945, 0.4137], ["O", 0.6864, 0.1598, 0.4188], ["B", 0.2874, 0.6224, 0.9152], ["O", 0.6793, 0.783, 0.0867], ["O", 0.4137, 0.0921, 0.5996], ["O", 0.4148, 0.8538, 0.1313], ["O", 0.1647, 0.9122, 0.125], ["Sc", 0.5775, 0.1776, 0.0159], ["O", 0.5953, 0.3685, 0.9399], ["O", 0.3418, 0.6291, 0.8009], ["Sc", 0.7922, 0.9432, 0.6703], ["Sc", 0.9022, 0.5336, 0.4546], ["O", 0.5514, 0.3041, 0.1457], ["O", 0.3382, 0.6207, 0.2443], ["O", 0.1806, 0.9118, 0.3647], ["O", 0.978, 0.3903, 0.8847], ["O", 0.9034, 0.9544, 0.5135]]}, "run_times": ["r²SCAN and HSE06 on the channel's crystal in our DFT code (8 atoms): 8 s on 16 vCPUs (Intel Xeon).", "melt and quench of the insulator on the channel with PET-MAD, 10 runs (280 atoms): 697 to 3,211 s each on 16 vCPUs (AMD EPYC, Intel Xeon).", "r²SCAN relaxation of the stack in our DFT code, 10 runs (376 atoms): 186 to 417 s each on 16 vCPUs (Intel Xeon).", "melt, quench and vibrations of the glass with PET-MAD, on its energy's gradient, 6 runs (105 atoms): 2,030 to 2,257 s each on 4 vCPUs (Intel Xeon).", "r²SCAN relaxation of the glass in our DFT code, 6 runs (105 atoms): 123 to 347 s each on 16 vCPUs (AMD EPYC).", "levels of the glass in our DFT code, once with HSE06 and twice with dielectric-dependent PBE0, 6 runs (105 atoms): 211 to 444 s each on 16 vCPUs (AMD EPYC, Intel Xeon)."]}